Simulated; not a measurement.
{"formula": "C8H15ClN2O", "space_group": "P-1", "property": "relaxed structure and formation energy", "method": {"name": "r²SCAN+rVV10", "program": "dft", "known_error": "On molecular and organic crystals with hydrogen in our tests, none with a Hubbard U, it put 14 formation energies 0.1 eV per atom below their measured enthalpies, and made volumes 5% too small, on average. Its competing phases and elements may have used any of our builds. Put on one zero, their energies agreed within 0.13 meV per atom in nine of ten, but about one magnetic run in fifty ended in another state."}, "notes": ["The hull is built from a list of measured and predicted phases of these elements, in the same method. Most of those were relaxed by a learned potential and then loosely by DFT, which in a few left the potential's cell as it was.", "The formation energy leaves out zero-point energy, which matters with so much hydrogen.", "The cohesive energy is relative to free atoms, and not to free molecules.", "An organic compound can lie far above the hull and still keep, since its bonds change only over high barriers.", "The groups are judged by their atoms' distances, and leave out bonds to metals.", "A label such as C1 counts that element's sites, in the structure's order.", "The formation energy is relative to graphite, H₂ molecules, O₂ molecules, N₂ molecules and Cl₂ molecules.", "Our list of phases has no other structure of this formula, so none was compared.", "In a crystal of molecules, the gap in r²SCAN+rVV10 was typically 35 to 45% narrower than by G₀W₀ in our tests."], "structure": {"cell": {"a": 7.215, "b": 7.295, "c": 10.06, "alpha": 81.02, "beta": 73.85, "gamma": 66.68}, "sites": [["C", "2i", 0.1166, 0.1762, 0.1215], ["C", "2i", 0.1734, 0.8955, 0.7463], ["C", "2i", 0.2064, 0.6128, 0.1526], ["C", "2i", 0.2077, 0.6649, 0.453], ["C", "2i", 0.2571, 0.455, 0.2622], ["C", "2i", 0.2982, 0.296, 0.4659], ["C", "2i", 0.3284, 0.1622, 0.1288], ["C", "2i", 0.3385, 0.1575, 0.3755], ["H", "2i", 0.0124, 0.3324, 0.1098], ["H", "2i", 0.0383, 0.6707, 0.1604], ["H", "2i", 0.1355, 0.0983, 0.0306], ["H", "2i", 0.1179, 0.7915, 0.3949], ["H", "2i", 0.18, 0.9725, 0.8293], ["H", "2i", 0.1235, 0.6622, 0.5609], ["H", "2i", 0.2258, 0.9666, 0.6474], ["H", "2i", 0.2747, 0.7373, 0.7511], ["H", "2i", 0.2535, 0.7332, 0.1633], ["H", "2i", 0.2847, 0.552, 0.0504], ["H", "2i", 0.3009, 0.2859, 0.5742], ["H", "2i", 0.3567, 0.6761, 0.4455], ["H", "2i", 0.3851, -0.0027, 0.3853], ["H", "2i", 0.3948, 0.2338, 0.0347], ["H", "2i", 0.4317, 0.0065, 0.1399], ["O", "2i", 0.033, 0.0846, 0.2455], ["N", "2i", 0.2472, 0.4792, 0.3939], ["N", "2i", 0.3134, 0.2582, 0.2502], ["Cl", "2i", 0.3356, 0.3432, 0.7887]], "relaxed_in": "r²SCAN+rVV10", "before_relaxation": {"source": "a measured one from the Crystallography Open Database", "space_group": "P-1", "cell": {"a": 7.375, "b": 7.527, "c": 10.129, "alpha": 82.17, "beta": 76.18, "gamma": 65.88}, "sites": [["C", "2i", 0.0977, 0.1762, 0.1253], ["C", "2i", 0.1811, 0.8919, 0.751], ["C", "2i", 0.2151, 0.5929, 0.1509], ["C", "2i", 0.2218, 0.6508, 0.4448], ["C", "2i", 0.2567, 0.4405, 0.2616], ["C", "2i", 0.298, 0.2913, 0.4636], ["C", "2i", 0.3067, 0.1562, 0.1331], ["C", "2i", 0.3264, 0.1563, 0.3775], ["H", "2i", 0.0068, 0.3157, 0.1206], ["H", "2i", 0.0682, 0.6609, 0.1582], ["H", "2i", 0.1041, 0.1155, 0.0427], ["H", "2i", 0.1074, 0.7567, 0.4131], ["H", "2i", 0.1859, 0.9586, 0.8259], ["H", "2i", 0.192, 0.6399, 0.5444], ["H", "2i", 0.2329, 0.9467, 0.664], ["H", "2i", 0.2651, 0.7526, 0.7591], ["H", "2i", 0.2731, 0.6863, 0.1587], ["H", "2i", 0.2764, 0.5323, 0.0627], ["H", "2i", 0.3064, 0.2697, 0.557], ["H", "2i", 0.3444, 0.6785, 0.4132], ["H", "2i", 0.3582, 0.0214, 0.3988], ["H", "2i", 0.3644, 0.2159, 0.0495], ["H", "2i", 0.3962, 0.0164, 0.1384], ["O", "2i", 0.022, 0.0821, 0.2434], ["N", "2i", 0.2543, 0.4671, 0.3901], ["N", "2i", 0.3005, 0.2511, 0.2524], ["Cl", "2i", 0.3338, 0.3363, 0.7899]]}}, "values": {"formation_energy_eV_per_atom": -0.231, "energy_above_hull_meV_per_atom": 173, "cohesive_energy_eV_per_atom": 4.32, "band_gap_eV": 4.33, "gap_is_direct": false, "least_direct_gap_eV": 4.39, "density_g_per_cm3": 1.36, "volume_Å3_per_atom": 8.64, "magnetic_order": "none", "covalent_groups_of_non_metals_per_formula_unit": {"C8H15N2O": 1}, "dimensions_of_bonding": 0, "is_polar": false, "nearest_neighbours_Å": {"C–H": 1.08, "C–N": 1.34, "C–O": 1.42, "H–Cl": 2.36}, "neighbours": {"C1": "2 H at 1.10 Å (108° apart), 1 O at 1.42 Å and 1 C at 1.51 Å (O–C–C 108°)", "C2": "3 H (1 at 1.09 and 2 at 1.10 Å) and 1 O at 1.42 Å", "C3": "3 H (2 at 1.09 and 1 at 1.10 Å) and 1 C at 1.47 Å", "C4": "3 H at 1.09 Å and 1 N at 1.46 Å", "C5": "2 N at 1.34 Å and 1 C at 1.47 Å", "C6 and C8": "1 H at 1.08 to 1.09 Å, 1 C at 1.36 Å and 1 N at 1.38 Å (C–C–N 107°)", "C7": "2 H at 1.09 Å (110° apart), 1 N at 1.46 Å and 1 C at 1.51 Å (N–C–C 111°)", "H1, H2, H3, H4, H5, H6, H7, H8, H9, H10, H11, H12, H13, H14 and H15": "1 C at 1.08 to 1.10 Å", "O": "2 C at 1.42 Å (112° apart)", "N1 and N2": "3 C at 1.34 to 1.46 Å", "Cl": "1 H at 2.36 Å"}, "lowest_mixture_of_other_formulas": [{"formula": "CH4", "space_group": "I-43m", "share_of_atoms": 0.278, "formation_energy_eV_per_atom": -0.258, "structure_is_from": "the Materials Project"}, {"formula": "NH3·H2O", "space_group": "Pbca", "share_of_atoms": 0.259, "formation_energy_eV_per_atom": -0.675}, {"formula": "C", "share_of_atoms": 0.241}, {"formula": "NH4Cl", "space_group": "P-43m", "share_of_atoms": 0.222, "formation_energy_eV_per_atom": -0.706, "structure_is_from": "the Materials Project"}], "energy_above_that_mixture_meV_per_atom": 173}, "measured": ["Measured at 173 K: a = 7.375 Å, b = 7.527 Å, c = 10.129 Å, α = 82.17°, β = 76.18° and γ = 65.88° (Chemical Communications, 2006; COD 7101363). The relaxed volume is 6.3% smaller. In the measured cell, the relaxed fractional coordinates put every atom but H within 0.18 Å of its measured place, and every H within 0.46 Å. A measured place of H is often rough, above all where it was found with X-rays, which hardly see H and put it too near the atom that it is bonded to."], "notes_on_the_results": {"notes": ["DFT reaches this structure both by itself and after a learned potential has taken the relaxation's first steps. No distortion of lower symmetry was looked for, except any that an order of spins or orbitals brings, so the crystal may be unstable against one.", "Its volume ends 6% smaller than in the measured structure from which it began. The calculation leaves out thermal and zero-point expansion.", "The strongest bonds, judged by their lengths, form separate C₈H₁₅ON₂ groups and single Cl atoms, and the shortest contact between those is H–H at 2.24 Å. That joins two of one kind of part, and not parts of different kinds. Between atoms other than H it is C–C at 3.27 Å.", "No moments survive from a start with parallel spins.", "The band gap is indirect, from the zone-boundary point k = (0.5, 0, 0.5) to the zone-boundary point k = (0, 0.5, 0.5). The least direct gap lies at the zone-boundary point k = (0, 0.5, 0.5). Here k is in the reciprocal axes of the conventional cell."]}, "run_times": {"relaxation_and_ground_state": ["The learned potential PET-MAD, first guess at the structure, which DFT may not use (54 atoms): 33 s on 4 vCPUs (Intel Xeon).", "r²SCAN+rVV10 single point, 2 runs (54 atoms, 18 k-points, spin-polarised): 10 to 20 s each on 16 vCPUs.", "r²SCAN+rVV10 relaxation, 5 runs (54 atoms): from 10 s (24 k-points, 2 steps) to 47 s (18 k-points, 19 steps) on 16 vCPUs (AMD EPYC), summing to 1.9 min.", "r²SCAN+rVV10 single point with band energies, 2 runs (54 atoms, 24 k-points): 14 s (bands at 53 k-points) and 16 s (bands at 87 k-points) on 16 vCPUs (AMD EPYC).", "Together these used 48 vCPU-minutes."]}}